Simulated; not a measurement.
{"formula": "Ta4FeGa", "space_group": "P4/mcc", "property": "orbital make-up of the electronic states", "method": {"name": "r²SCAN, with Löwdin's projections of the states", "program": "our DFT code", "known_error": "In our tests on 61 crystals, our DFT code and VASP agreed within 0.05 eV on a centre and 1 point on a share nine times in ten, but another choice of orbitals often changes a share by 10 to 60% of itself, and typically moves a centre by 0.1 eV, or by 0.3 for an early metal's d and 0.7 for a metal's p."}, "notes": ["Our DFT code projects the states on free atoms' orbitals, made orthogonal by Löwdin's method, and our own script averages over energy, so counts and shares are approximate.", "A shell's centre is the mean energy of the middle 80% of its filled states, over all its element's atoms, and its marks are the means around their 10% and 90% points. Its count includes its share of the bonds, so a formally empty shell has one too.", "Energies are from the Fermi level, and states are counted down to −12 eV, or −17 for Ta 5d, Ga 4s and Ga 4p. A shell may have gaps between its marks, so its centre is a mean and needn't be a level. Weight in a distant band can pull a mark far out, and the centre too.", "Densities of states are of both spins, and are converged to about 5%, except beside narrow peaks and in dips. Those at the Fermi level are averaged over about 0.1 eV, so beside a steep edge they take in its tail.", "The rest of the states lies in shells that aren't named, such as most elements' outer s, or in no orbital, as between the atoms. Most metals' empty p shells aren't projected on, so their neighbours' counts and shares take in part of that weight.", "These states are calculated without spin–orbit coupling, which would split Ta 5d.", "The remaining notes are on the crystal's structure and ground state.", "r²SCAN puts the magnetic metals Cr, Fe and Co too low in energy beside many of their compounds, so one that has been made can seem unstable, most of all where that element is among its competing phases.", "r²SCAN can give a metal moments that are too large, or that the real one lacks, and can choose the wrong order."], "values": {"filled_shells": {"Ta 5d": {"electrons_per_atom": 4.0, "centre_eV": -2.07, "lower_mark_eV": -4.5, "upper_mark_eV": -0.5}, "Fe 3d": {"electrons_per_atom": 6.7, "centre_eV": -2.54, "lower_mark_eV": -4.1, "upper_mark_eV": -0.8}, "Ga 4s": {"electrons_per_atom": 1.0, "centre_eV": -7.42, "lower_mark_eV": -9.8, "upper_mark_eV": -2.7}, "Ga 4p": {"electrons_per_atom": 2.6, "centre_eV": -3.35, "lower_mark_eV": -7.3, "upper_mark_eV": -0.9}}, "states_at_the_fermi_level_per_eV_per_atom": 0.63, "mean_states_per_eV_per_atom_in_ranges_from_the_fermi_level": {"−1.5 to 0 eV": 0.96, "−0.3 to 0 eV": 0.68, "0 to 0.3 eV": 0.57, "0 to 1.5 eV": 0.71}, "shares_at_the_fermi_level_percent": {"Ta 5d": 62, "Fe 3d": 21, "Ga 4p": 4, "the rest": 13}, "states_at_the_fermi_level_per_eV_per_atom_of_its_element": {"Ta 5d": 0.58, "Fe 3d": 0.78, "Ga 4s": 0.013, "Ga 4p": 0.16}}, "structure": {"cell": {"a": 6.273, "c": 4.993}, "sites": [["Ta", "8m", 0.1476, 0.3316, 0], ["Fe", "2a", 0, 0, 0.25], ["Ga", "2c", 0.5, 0.5, 0.25]], "relaxed_in": "r²SCAN", "starting_structure": "a calculated one, made by putting other elements into a structure from the Materials Project or the Crystallography Open Database and relaxing it with the learned potential PET-OMat"}, "ground_state": {"method": "r²SCAN", "program": "our DFT code", "energy_above_hull_meV_per_atom": 25, "magnetic_order": "antiferromagnetic"}, "notes_on_the_results": {"notes": ["Within 1.5 eV of the Fermi level the density of states, per eV and atom and averaged over about 0.1 eV, is highest (1.21) at −0.70 eV. Within 1.5 eV of the Fermi level it is lowest (0.53) at +0.15 eV."]}, "run_times": {"this_property": ["Our DFT code, r²SCAN single point with density of states (24 atoms, 112 k-points, 832-point k-mesh for the density of states, spin-polarised): 81 s on 16 vCPUs (AMD EPYC)."]}}